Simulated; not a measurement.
{"formula": "SrZr4N6", "space_group": "Cmcm", "property": "effective masses", "method": {"name": "r²SCAN without spin–orbit coupling or phonons, as the bare bands' conductivity masses, averaged over each edge's carriers at 300 K", "program": "The DFT code and BoltzTraP2 26.3.1", "known_error": "In our tests against HSE06 with spin–orbit coupling, r²SCAN's mean masses were 8% off for the electrons of 12 semiconductors and 13% off for the holes of nine, which were mostly too light."}, "notes": ["A carrier's mass is the harmonic mean over directions.", "The distance to the next band is the least at one k-point, among the states within 0.1 eV of the edge.", "Coordinates of k are in the reciprocal axes of the conventional cell."], "values": {"electron_mass_mₑ": 0.85, "electron_masses_by_direction_mₑ": {"along a": 0.43, "along b": 1.4, "along c": 2.0}, "electron_density_of_states_mass_mₑ": 0.91, "effective_density_of_conduction_states_at_300_K_per_cm3": 2.2e+19, "conduction_bottom_at": "zone-boundary point k = (0, 1, 0)", "distance_to_the_next_conduction_band_eV": 0.0, "hole_mass_mₑ": 1.4, "hole_masses_by_direction_mₑ": {"along a": 0.67, "along b": 2.2, "along c": 7.9}, "hole_density_of_states_mass_mₑ": 2.4, "effective_density_of_valence_states_at_300_K_per_cm3": 9.3e+19, "valence_top_at": "zone-boundary point k = (0, 1, 0)", "distance_to_the_next_valence_band_eV": 0.0}, "structure": {"cell": {"a": 3.245, "b": 10.804, "c": 16.854}, "sites": [["Sr", "4c", 0, 0.1529, 0.25], ["Zr", "8f", 0, 0.1016, 0.6388], ["Zr", "8f", 0, 0.3683, 0.5473], ["N", "4a", 0, 0, 0], ["N", "4c", 0, 0.8281, 0.25], ["N", "8f", 0, 0.2645, 0.0793], ["N", "8f", 0, 0.4739, 0.6499]], "relaxed_in": "r²SCAN", "starting_structure": "a calculated one from the Alexandria database"}, "ground_state": {"method": "r²SCAN", "program": "dft", "energy_above_hull_meV_per_atom": 0, "magnetic_order": "none"}, "notes_on_the_results": {"notes": ["The remaining notes are on the crystal's structure and ground state.", "At its size, the gap in r²SCAN is typically 20 to 40% too narrow, by our tests, and can be under half the real one."]}, "run_times": {"this_property": ["r²SCAN single point with band energies, 6 runs (22 atoms, 80 k-points): from 10 s (bands at 28 k-points) to 36 s (bands at 320 k-points) on 16 vCPUs (AMD EPYC), summing to 2.3 min.", "BoltzTraP2, band interpolation and Boltzmann transport (22 atoms, 8 bands, 484 irreducible k-points): 18 s on 4 vCPUs (AMD EPYC).", "Together these used 38 vCPU-minutes."]}}